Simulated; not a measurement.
{"series": "Responses to fields and strains: GaN with n Gd on cation sites, in a cell of 48 formula units, as a film at +1% strain", "what_changes": "the number n", "about": "These values are gathered from the members' own records, and the series may have further members that aren't given here. A pair of members is compared in the methods that have both. The methods disagree on it if two put it in opposite orders, each by more than any stated margin, and it's otherwise too close to tell if one is within that margin. Signs are counted likewise. A percentage is null where the mean size is within the margin. Agreement between methods doesn't show that they're right.", "quantities": [{"quantity": "the wurtzite phase's static permittivity along c", "methods_and_checks": ["DFT, for one domain at 0 K, from structures that the learned potential PET-MAD proposed. Each functional has its own relaxations. Against measurements, the static permittivity of stress-free cells in r²SCAN+rVV10 had errors of +0 to +1% (2 values) in GaN."], "members": [{"member": "n = 0 (Ga48N48)", "r²SCAN+rVV10": 10.66, "r²SCAN": 10.74, "PBEsol": 11.33, "LDA": 10.83}, {"member": "n = 4 (Ga44Gd4N48)", "r²SCAN+rVV10": 11.84, "r²SCAN": 11.93, "PBEsol": 12.58, "LDA": 12.09}, {"member": "n = 8 (Ga40Gd8N48)", "r²SCAN+rVV10": 12.99, "r²SCAN": 13.09, "PBEsol": 13.78, "LDA": 13.3}, {"member": "n = 16 (Ga32Gd16N48)", "r²SCAN+rVV10": 15.76, "r²SCAN": 15.95, "PBEsol": 16.65, "LDA": 16.09}], "agreement": {"margin": 0.05, "all methods": {"on_each_member's_sign": {"agree": 4, "disagree": 0}, "on_each_pair's_order": {"agree": 6, "disagree": 0}}, "r²SCAN against r²SCAN+rVV10": {"on_each_member's_sign": {"agree": 4, "disagree": 0}, "on_each_pair's_order": {"agree": 6, "disagree": 0}, "mean_difference": 0.115, "mean_absolute_difference_as_percent_of_the_mean_size": 0.9, "mean_absolute_difference_in_changes_between_members_as_percent_of_their_mean_size": 2.1}, "PBEsol against r²SCAN+rVV10": {"on_each_member's_sign": {"agree": 4, "disagree": 0}, "on_each_pair's_order": {"agree": 6, "disagree": 0}, "mean_difference": 0.772, "mean_absolute_difference_as_percent_of_the_mean_size": 6.0, "mean_absolute_difference_in_changes_between_members_as_percent_of_their_mean_size": 4.3}, "LDA against r²SCAN+rVV10": {"on_each_member's_sign": {"agree": 4, "disagree": 0}, "on_each_pair's_order": {"agree": 6, "disagree": 0}, "mean_difference": 0.265, "mean_absolute_difference_as_percent_of_the_mean_size": 2.1, "mean_absolute_difference_in_changes_between_members_as_percent_of_their_mean_size": 3.3}}}, {"quantity": "the wurtzite phase's e33, in C/m²", "methods_and_checks": ["DFT, for one domain at 0 K, from structures that the learned potential PET-MAD proposed. Each functional has its own relaxations. This quantity wasn't checked against measurements in GaN."], "members": [{"member": "n = 0 (Ga48N48)", "r²SCAN+rVV10": 0.9, "r²SCAN": 0.84, "PBEsol": 0.86, "LDA": 0.92}, {"member": "n = 4 (Ga44Gd4N48)", "r²SCAN+rVV10": 1.2, "r²SCAN": 1.13, "PBEsol": 1.19, "LDA": 1.26}, {"member": "n = 8 (Ga40Gd8N48)", "r²SCAN+rVV10": 1.4, "r²SCAN": 1.34, "PBEsol": 1.42, "LDA": 1.5}, {"member": "n = 16 (Ga32Gd16N48)", "r²SCAN+rVV10": 1.78, "r²SCAN": 1.72, "PBEsol": 1.84, "LDA": 1.91}], "agreement": {"margin": 0.015, "all methods": {"on_each_member's_sign": {"agree": 4, "disagree": 0}, "on_each_pair's_order": {"agree": 6, "disagree": 0}}, "r²SCAN against r²SCAN+rVV10": {"on_each_member's_sign": {"agree": 4, "disagree": 0}, "on_each_pair's_order": {"agree": 6, "disagree": 0}, "mean_difference": -0.0625, "mean_absolute_difference_as_percent_of_the_mean_size": 4.7, "mean_absolute_difference_in_changes_between_members_as_percent_of_their_mean_size": 1.1}, "PBEsol against r²SCAN+rVV10": {"on_each_member's_sign": {"agree": 4, "disagree": 0}, "on_each_pair's_order": {"agree": 6, "disagree": 0}, "mean_difference": 0.0075, "mean_absolute_difference_as_percent_of_the_mean_size": 2.5, "mean_absolute_difference_in_changes_between_members_as_percent_of_their_mean_size": 11.6}, "LDA against r²SCAN+rVV10": {"on_each_member's_sign": {"agree": 4, "disagree": 0}, "on_each_pair's_order": {"agree": 6, "disagree": 0}, "mean_difference": 0.0775, "mean_absolute_difference_as_percent_of_the_mean_size": 5.9, "mean_absolute_difference_in_changes_between_members_as_percent_of_their_mean_size": 13.0}}}, {"quantity": "the wurtzite phase's d33 with its plane clamped, in pm/V", "methods_and_checks": ["DFT, for one domain at 0 K, from structures that the learned potential PET-MAD proposed. Each functional has its own relaxations. This quantity wasn't checked against measurements in GaN."], "members": [{"member": "n = 0 (Ga48N48)", "r²SCAN+rVV10": 2.36, "r²SCAN": 2.22, "PBEsol": 2.37, "LDA": 2.37}, {"member": "n = 4 (Ga44Gd4N48)", "r²SCAN+rVV10": 3.74, "r²SCAN": 3.57, "PBEsol": 3.95, "LDA": 3.91}, {"member": "n = 8 (Ga40Gd8N48)", "r²SCAN+rVV10": 5.1, "r²SCAN": 4.9, "PBEsol": 5.51, "LDA": 5.45}, {"member": "n = 16 (Ga32Gd16N48)", "r²SCAN+rVV10": 8.23, "r²SCAN": 8.04, "PBEsol": 9.14, "LDA": 8.85}], "agreement": {"margin": 0.05, "all methods": {"on_each_member's_sign": {"agree": 4, "disagree": 0}, "on_each_pair's_order": {"agree": 6, "disagree": 0}}, "r²SCAN against r²SCAN+rVV10": {"on_each_member's_sign": {"agree": 4, "disagree": 0}, "on_each_pair's_order": {"agree": 6, "disagree": 0}, "mean_difference": -0.175, "mean_absolute_difference_as_percent_of_the_mean_size": 3.6, "mean_absolute_difference_in_changes_between_members_as_percent_of_their_mean_size": 1.1}, "PBEsol against r²SCAN+rVV10": {"on_each_member's_sign": {"agree": 4, "disagree": 0}, "on_each_pair's_order": {"agree": 6, "disagree": 0}, "mean_difference": 0.385, "mean_absolute_difference_as_percent_of_the_mean_size": 7.9, "mean_absolute_difference_in_changes_between_members_as_percent_of_their_mean_size": 15.3}, "LDA against r²SCAN+rVV10": {"on_each_member's_sign": {"agree": 4, "disagree": 0}, "on_each_pair's_order": {"agree": 6, "disagree": 0}, "mean_difference": 0.287, "mean_absolute_difference_as_percent_of_the_mean_size": 5.9, "mean_absolute_difference_in_changes_between_members_as_percent_of_their_mean_size": 10.6}}}, {"quantity": "the wurtzite phase's thickness coupling kt², in %", "methods_and_checks": ["DFT, for one domain at 0 K, from structures that the learned potential PET-MAD proposed. Each functional has its own relaxations. This quantity wasn't checked against measurements in GaN."], "members": [{"member": "n = 0 (Ga48N48)", "r²SCAN+rVV10": 2.2, "r²SCAN": 1.9, "PBEsol": 2.0, "LDA": 2.2}, {"member": "n = 4 (Ga44Gd4N48)", "r²SCAN+rVV10": 4.1, "r²SCAN": 3.7, "PBEsol": 4.0, "LDA": 4.4}, {"member": "n = 8 (Ga40Gd8N48)", "r²SCAN+rVV10": 5.9, "r²SCAN": 5.3, "PBEsol": 6.0, "LDA": 6.5}, {"member": "n = 16 (Ga32Gd16N48)", "r²SCAN+rVV10": 9.5, "r²SCAN": 8.9, "PBEsol": 10.3, "LDA": 10.6}], "agreement": {"margin": 0.15, "all methods": {"on_each_member's_sign": {"agree": 4, "disagree": 0}, "on_each_pair's_order": {"agree": 6, "disagree": 0}}, "r²SCAN against r²SCAN+rVV10": {"on_each_member's_sign": {"agree": 4, "disagree": 0}, "on_each_pair's_order": {"agree": 6, "disagree": 0}, "mean_difference": -0.475, "mean_absolute_difference_as_percent_of_the_mean_size": 8.8, "mean_absolute_difference_in_changes_between_members_as_percent_of_their_mean_size": 4.6}, "PBEsol against r²SCAN+rVV10": {"on_each_member's_sign": {"agree": 4, "disagree": 0}, "on_each_pair's_order": {"agree": 6, "disagree": 0}, "mean_difference": 0.15, "mean_absolute_difference_as_percent_of_the_mean_size": 5.5, "mean_absolute_difference_in_changes_between_members_as_percent_of_their_mean_size": 13.5}, "LDA against r²SCAN+rVV10": {"on_each_member's_sign": {"agree": 4, "disagree": 0}, "on_each_pair's_order": {"agree": 6, "disagree": 0}, "mean_difference": 0.5, "mean_absolute_difference_as_percent_of_the_mean_size": 9.2, "mean_absolute_difference_in_changes_between_members_as_percent_of_their_mean_size": 15.2}}}, {"quantity": "the wurtzite phase's C33, in GPa", "methods_and_checks": ["DFT, for one domain at 0 K, from structures that the learned potential PET-MAD proposed. Each functional has its own relaxations. Against measurements, the stiffness of stress-free cells in r²SCAN+rVV10 had errors of −2 to +5% (5 values) in GaN."], "members": [{"member": "n = 0 (Ga48N48)", "r²SCAN+rVV10": 383.0, "r²SCAN": 379.0, "PBEsol": 362.0, "LDA": 387.0}, {"member": "n = 4 (Ga44Gd4N48)", "r²SCAN+rVV10": 321.0, "r²SCAN": 317.0, "PBEsol": 301.0, "LDA": 322.0}, {"member": "n = 8 (Ga40Gd8N48)", "r²SCAN+rVV10": 275.0, "r²SCAN": 273.0, "PBEsol": 258.0, "LDA": 275.0}, {"member": "n = 16 (Ga32Gd16N48)", "r²SCAN+rVV10": 216.0, "r²SCAN": 214.0, "PBEsol": 202.0, "LDA": 215.0}], "agreement": {"margin": 1.5, "all methods": {"on_each_member's_sign": {"agree": 4, "disagree": 0}, "on_each_pair's_order": {"agree": 6, "disagree": 0}}, "r²SCAN against r²SCAN+rVV10": {"on_each_member's_sign": {"agree": 4, "disagree": 0}, "on_each_pair's_order": {"agree": 6, "disagree": 0}, "mean_difference": -3.0, "mean_absolute_difference_as_percent_of_the_mean_size": 1.0, "mean_absolute_difference_in_changes_between_members_as_percent_of_their_mean_size": 1.5}, "PBEsol against r²SCAN+rVV10": {"on_each_member's_sign": {"agree": 4, "disagree": 0}, "on_each_pair's_order": {"agree": 6, "disagree": 0}, "mean_difference": -18.0, "mean_absolute_difference_as_percent_of_the_mean_size": 6.0, "mean_absolute_difference_in_changes_between_members_as_percent_of_their_mean_size": 4.4}, "LDA against r²SCAN+rVV10": {"on_each_member's_sign": {"agree": 4, "disagree": 0}, "on_each_pair's_order": {"agree": 6, "disagree": 0}, "mean_difference": 1.0, "mean_absolute_difference_as_percent_of_the_mean_size": 0.5, "mean_absolute_difference_in_changes_between_members_as_percent_of_their_mean_size": 2.9}}}]}